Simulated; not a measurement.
{"formula": "Ti2FeRh", "space_group": "P4/mmm", "property": "orbital make-up of the electronic states", "method": {"name": "r²SCAN, with Löwdin's projections of the states", "program": "our DFT code", "known_error": "In our tests on 61 crystals, our DFT code and VASP agreed within 0.05 eV on a centre and 1 point on a share nine times in ten, but another choice of orbitals often changes a share by 10 to 60% of itself, and typically moves a centre by 0.1 eV, or by 0.3 for an early metal's d and 0.7 for a metal's p."}, "notes": ["Our DFT code projects the states on free atoms' orbitals, made orthogonal by Löwdin's method, and our own script averages over energy, so counts and shares are approximate.", "A shell's centre is the mean energy of the middle 80% of its filled states, over all its element's atoms, and its marks are the means around their 10% and 90% points. Its count includes its share of the bonds, so a formally empty shell has one too.", "Energies are from the Fermi level, and states are counted down to −12 eV, or −17 for Ti 3d. A shell may have gaps between its marks, so its centre is a mean and needn't be a level. Weight in a distant band can pull a mark far out, and the centre too.", "Densities of states are of both spins, and are converged to about 5%, except beside narrow peaks and in dips. Those at the Fermi level are averaged over about 0.1 eV, so beside a steep edge they take in its tail.", "The rest of the states lies in shells that aren't named, such as most elements' outer s, or in no orbital, as between the atoms. Most metals' empty p shells aren't projected on, so their neighbours' counts and shares take in part of that weight.", "The remaining notes are on the crystal's structure and ground state.", "r²SCAN puts the magnetic metals Cr, Fe and Co too low in energy beside many of their compounds, so one that has been made can seem unstable, most of all where that element is among its competing phases.", "r²SCAN can give a metal moments that are too large, or that the real one lacks, and can choose the wrong order."], "caution": "The crystal's structure or ground state is in some doubt; see the notes after the results.", "structure": {"cell": {"a": 4.31, "c": 3.046}, "sites": [["Ti", "2e", 0, 0.5, 0.5], ["Fe", "1a", 0, 0, 0], ["Rh", "1c", 0.5, 0.5, 0]], "relaxed_in": "r²SCAN", "starting_structure": "a calculated one from the Alexandria database"}, "values": {"filled_shells": {"Ti 3d": {"electrons_per_atom": 2.8, "centre_eV": -2.44, "lower_mark_eV": -4.6, "upper_mark_eV": -0.6}, "Fe 3d": {"electrons_per_atom": 6.9, "centre_eV": -2.06, "lower_mark_eV": -3.7, "upper_mark_eV": -0.7}, "Rh 4d": {"electrons_per_atom": 8.3, "centre_eV": -3.81, "lower_mark_eV": -4.9, "upper_mark_eV": -2.2}}, "states_at_the_fermi_level_per_eV_per_atom": 0.65, "mean_states_per_eV_per_atom_in_ranges_from_the_fermi_level": {"−1.5 to 0 eV": 0.81, "−0.3 to 0 eV": 0.55, "0 to 0.3 eV": 0.78, "0 to 1.5 eV": 1.32}, "shares_at_the_fermi_level_percent": {"Ti 3d": 50, "Fe 3d": 18, "Rh 4d": 17, "the rest": 16}, "states_at_the_fermi_level_per_eV_per_atom_of_its_element": {"Ti 3d": 0.65, "Fe 3d": 0.46, "Rh 4d": 0.45}}, "ground_state": {"method": "r²SCAN", "program": "our DFT code", "energy_above_hull_meV_per_atom": 37, "magnetic_order": "ferromagnetic"}, "notes_on_the_results": {"notes": ["Within 1.5 eV of the Fermi level the density of states, per eV and atom and averaged over about 0.1 eV, is highest (1.68) at +0.90 eV. Within 1.5 eV of the Fermi level it is lowest (0.52) at −0.25 eV.", "The remaining notes are on the crystal's structure and ground state.", "The crystal lies 37 meV per atom above another structure of this formula, one from Alexandria in space group P4/mmm too but with its atoms arranged differently."]}, "run_times": {"this_property": ["Our DFT code, r²SCAN single point with density of states (4 atoms, 768 k-points, 4,950-point k-mesh for the density of states, spin-polarised): 1.8 min on 4 vCPUs (Intel Xeon)."]}}